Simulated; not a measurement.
{"formula": "Ba8SbAs3Br4", "space_group": "R-3m", "property": "Bader charges", "method": {"name": "r²SCAN+rVV10, with Bader's analysis of the density", "program": "our DFT code", "known_error": "In our tests on over 100 crystals, our DFT code's and VASP's mean charges of an element differed by 0.01 e in the median, and by about 0.3 e at most, in perchlorates, where our DFT code's match a calculation with all the electrons."}, "notes": ["A Bader charge is not an oxidation state: in a salt it's usually smaller, and in an alloy it also counts how the atoms share the space.", "Our own script averages the atoms' charges, and gives any maximum of the density on a bond between two like atoms of a non-metal or metalloid to those atoms.", "The values leave out spin–orbit coupling.", "The remaining notes are on the crystal's structure and ground state.", "The gap in r²SCAN+rVV10 is typically 20 to 30% too narrow, by our tests.", "With spin–orbit coupling a gap in r²SCAN+rVV10 is usually too narrow, so it needn't be nearer the real one than the gap without."], "values": {"mean_charges_e": {"Ba": 1.36, "Sb": -1.82, "As": -1.88, "Br": -0.86}, "mean_basin_volumes_Å3": {"Ba": 30.6, "Sb": 55.7, "As": 48.2, "Br": 44.7}}, "structure": {"cell": {"a": 9.641, "c": 23.248}, "sites": [["Ba", "6c", 0, 0, 0.2597], ["Ba", "18h", 0.1622, 0.8378, 0.5918], ["Sb", "3a", 0, 0, 0], ["As", "9e", 0.5, 0, 0], ["Br", "3b", 0, 0, 0.5], ["Br", "9d", 0.5, 0, 0.5]], "relaxed_in": "r²SCAN+rVV10", "starting_structure": "a calculated one from the Alexandria database"}, "ground_state": {"method": "r²SCAN+rVV10", "program": "our DFT code", "energy_above_hull_meV_per_atom": 14, "magnetic_order": "none"}, "run_times": {"this_property": ["Our DFT code, r²SCAN+rVV10 single point with Bader charges (16 atoms, 4×4×4 k-mesh): 74 s on 4 vCPUs (Intel Xeon)."]}}